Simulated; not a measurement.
{"formula": "Ca3InSn3", "space_group": "C2/m", "property": "plasma frequency and Fermi velocity", "method": {"name": "r²SCAN", "program": "The DFT code and BoltzTraP2 26.3.1", "known_error": "In our tests on 28 metals, its plasma frequencies missed the measured ones by 13% in the median and were mostly too high, most of all in the magnets Fe and FeSn, at 1.7 and 2.6 times the measured."}, "notes": ["BoltzTraP2 interpolated the bands from 2881 irreducible k-points. The sums over the Fermi surface are at 300 K, without spin–orbit coupling. The plasma frequency is Drude's, unscreened. All electrons are taken to have one mean free path λ, which isn't calculated. Correlations that make electrons heavier are left out."], "values": {"plasma_frequency_eV": 2.03, "rms_fermi_velocity_1e5_m_per_s": 3.39, "resistivity_times_mean_free_path_1e-16_ohm_m2": 43.1, "lowest_plasma_frequency_eV": 1.62, "highest_plasma_frequency_eV": 2.24, "resistivity_times_mean_free_path_along_best_axis_1e-16_ohm_m2": 36.4, "resistivity_times_mean_free_path_along_worst_axis_1e-16_ohm_m2": 66.9}, "structure": {"cell": {"a": 11.823, "b": 4.812, "c": 15.144, "beta": 107.26}, "sites": [["Ca", "4i", 0.0105, 0, 0.3751], ["Ca", "4i", 0.1062, 0, 0.9248], ["Ca", "4i", 0.221, 0, 0.2232], ["In", "4i", 0.2877, 0, 0.6139], ["Sn", "4i", 0.3637, 0, 0.4459], ["Sn", "4i", 0.3881, 0, 0.9249], ["Sn", "4i", 0.4991, 0, 0.2238]], "relaxed_in": "r²SCAN", "starting_structure": "a calculated one from the Alexandria database"}, "ground_state": {"method": "r²SCAN", "program": "dft", "energy_above_hull_meV_per_atom": 37, "magnetic_order": "none"}, "notes_on_the_results": {"notes": ["The plasma frequency is 2.24 eV along b, 2.17 at 3° from the normal to the bc plane and 1.62 at 3° from c, with a root mean square of 2.03. On their own k-mesh, these sums have 0.40 states per eV and atom at the Fermi level.", "The resistivity times λ is 36.4 × 10⁻¹⁶ Ω m² at 7° from a, 36.8 along b and 66.9 at 7° from the normal to the ab plane, with a harmonic mean of 43.1."]}, "run_times": {"this_property": ["r²SCAN single point with band energies, 10 runs (14 atoms, 120 k-points): from 19 s (bands at 58 k-points) to 1.7 min (bands at 1,440 k-points) on 16 vCPUs, summing to 9.1 min.", "BoltzTraP2, band interpolation and Boltzmann transport, 5 runs (14 atoms, 7 bands): from 2 s (58 irreducible k-points) to 49 s (2,881 irreducible k-points) on 4 vCPUs (AMD EPYC), summing to 62 s.", "Together these used 2.5 vCPU-hours."]}}